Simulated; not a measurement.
{"formula": "FeTe", "space_group": "P4/nmm", "property": "the elastic constants, and the bulk, shear and Young's moduli", "method": {"name": "small strains, starting from the crystal as relaxed in PBE+U (U = 3.5 eV on Fe)", "program": "our DFT code", "run_in": "PBE+U", "as_run": ["Our DFT code strained the relaxed crystal, in PBE+U."], "by_quantity": ["bulk modulus: PBE+U, Hill's mean"], "in_general": "The cell is strained slightly along each independent direction, its atoms are relaxed, and the elastic constants are read from the stresses, in the ground state's own method and magnetic order. The moduli are Hill's means for a dense polycrystal at 0 K. They say how a perfect crystal gives at first, and nothing of when it yields or breaks. Our DFT code, VASP or ABINIT gives the forces and stresses, and our own scripts fit the constants to them. Outside our DFT code they also relax the atoms, and they correct VASP's stress for its cutoff.", "caveats": ["Real crystals have extra Fe between the layers, as in Fe₁.₀₅Te. It is left out here."]}, "notes": ["Our DFT code strained the relaxed crystal, in PBE+U."], "caution": "Some of these results are doubtful; see the notes after them.", "structure": {"origin_choice": 2, "cell": {"a": 4.423, "c": 6.718}, "sites": [["Fe", "2a", 0.75, 0.25, 0], ["Te", "2c", 0.25, 0.25, 0.2351]], "relaxed_in": "PBE+U (U = 3.5 eV on Fe)", "starting_structure": "a calculated one from the Materials Project"}, "values": {"bulk_modulus_in_GPa": 6, "shear_modulus_in_GPa": 5, "Young's_modulus_in_GPa": 11}, "notes_on_the_results": {"notes": ["Elastic constants in GPa (atoms relaxed under strains of about 1%, x along a and y in the plane of a and b): C₁₁ = 38.2, C₁₂ = −0.8, C₁₃ = 1.3, C₃₃ = 2.4, C₄₄ = 0.9, C₆₆ = 10.2.", "A polycrystal, by Hill's mean: bulk modulus 5.7 GPa, shear modulus 4.6 GPa, Young's modulus 10.9 GPa, Poisson's ratio 0.18. The crystal is so anisotropic that the mean is only a rough guide, since Reuss's and Voigt's bounds put the bulk modulus between 2.3 and 9.2 GPa and the shear modulus between 1.7 and 7.5 GPa."], "on_the_method": {"caveats": ["Its layers, chains or molecules are all but unbound in this functional, so its volume probably depends on where the relaxation stopped."]}}, "run_times": {"this_calculation": ["Our DFT code, PBE+U relaxation in a fixed cell for the elastic constants, 5 runs (4 atoms, 150 k-points, spin-polarised): from 6 s (1 step) to 23 s (4 steps) on 4 vCPUs (AMD EPYC), summing to 90 s."]}}